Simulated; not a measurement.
{"formula": "Y3Ag2Au", "space_group": "P-3m1", "property": "electric field gradients and quadrupole couplings", "method": {"name": "r²SCAN", "program": "dft", "known_error": "These runs use's own PAW data, which differ from the ground state's."}, "notes": ["The gradients are for atoms at rest. Vzz is the tensor's principal value of largest size. A coupling is the size of eQVzz/h, for the isotope's tabulated quadrupole moment Q (Stone, IAEA, INDC(NDS)-0833, 2021). A site's number counts its element's sites in the structure's order.", "Spin–orbit coupling is left out, which can move the gradients at and beside Au. In our tests it moved some heavy elements' by next to nothing, and Bi's in Bi₂Se₃ by over half."], "caution": "Some of these results are doubtful; see the notes after them.", "values": {"sites": {"Y1": {"Vzz_1e21_V_per_m2": -0.25, "asymmetry": 0.0}, "Y2": {"Vzz_1e21_V_per_m2": 0.21, "asymmetry": 0.0}, "Ag": {"Vzz_1e21_V_per_m2": null}, "Au": {"Vzz_1e21_V_per_m2": 2.34, "asymmetry": 0.0, "Vzz_axis": "along c (towards a neighbouring Y)", "isotope": "197Au", "quadrupole_coupling_size_MHz": 31.0, "highest_NQR_line_MHz": 15.5}}}, "structure": {"cell": {"a": 5.1, "c": 6.257}, "sites": [["Y", "1a", 0, 0, 0], ["Y", "2d", "1/3", "2/3", 0.3421], ["Ag", "2d", "1/3", "2/3", 0.8491], ["Au", "1b", 0, 0, 0.5]], "relaxed_in": "r²SCAN", "starting_structure": "a calculated one from the Alexandria database"}, "ground_state": {"method": "r²SCAN", "program": "dft", "energy_above_hull_meV_per_atom": 4, "magnetic_order": "none"}, "notes_on_the_results": {"notes": ["In 10²¹ V/m², Vzz comes out as −0.07 (asymmetry 0.00) at Ag. That isn't given as a value, since it changes much with the k-points.", "At Au, a coarser mesh of k-points changes the gradient by 12%.", "By Löwdin's projections in the DFT code, Au's d orbitals hold 9.58 electrons, and dxy + dx²−y² − (dxz + dyz)/2 − dz² is −0.01, with z along the axis of Vzz. These counts move charge from anions to cations, so they compare only between sites with like neighbours, and to about 0.03 electron. A positive imbalance makes Vzz more positive, but uneven p orbitals, which aren't counted, often outweigh it.", "The gradient at Au is less sure than the known error says. Those of linear gold(I) were 11 to 38% too small, and those of square-planar gold(III) up to 1.9 mm/s off, most of all where the measured one is near zero.", "At Y1 and Y2, a coarser mesh of k-points may change the gradient by up to a quarter, or by 0.04 × 10²¹ V/m² where it is small."]}, "run_times": {"this_property": ["r²SCAN single point with electric field gradients (6 atoms, 3,328 k-points): 2.4 min on 4 vCPUs (Intel Xeon).", "r²SCAN single point with electric field gradients on a coarser k-mesh as a check (6 atoms, 1,690 k-points): 26 s on 4 vCPUs (Intel Xeon).", "r²SCAN single point (6 atoms, 800 k-points): 18 s on 4 vCPUs (AMD EPYC).", "Together these used 13 vCPU-minutes."]}}